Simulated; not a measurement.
{"formula": "Na2Lu(CO3)(PO4)", "space_group": "P2_1/m", "property": "band gap", "method": {"name": "HSE06, without phonons or spin–orbit coupling, but for the values that name the coupling", "program": "dft"}, "notes": ["Coordinates of k are in the reciprocal axes of the conventional cell."], "structure": {"cell": {"a": 5.09, "b": 6.862, "c": 9.248, "beta": 90.71}, "sites": [["Na", "4f", 0.2416, 0.008, 0.2124], ["Lu", "2e", 0.217, 0.25, 0.6298], ["C", "2e", 0.2634, 0.25, 0.9189], ["P", "2e", 0.6994, 0.25, 0.4177], ["O", "2e", 0.034, 0.25, 0.8555], ["O", "2e", 0.2957, 0.25, 0.0529], ["O", "2e", 0.3949, 0.25, 0.4107], ["O", "2e", 0.4615, 0.25, 0.8291], ["O", "2e", 0.78, 0.25, 0.5808], ["O", "4f", 0.1924, 0.5665, 0.6543]], "relaxed_in": "r²SCAN", "starting_structure": "a calculated one from the Materials Project"}, "values": {"band_gap_eV": 6.36, "gap_type": "indirect, but nearly direct", "valence_top_at": "zone-boundary point k = (0, 0, 0.5)", "conduction_bottom_at": "Γ", "least_direct_gap_eV": 6.38, "least_direct_gap_at": "Γ", "band_gap_with_spin_orbit_eV": 6.35}, "ground_state": {"method": "r²SCAN", "program": "dft", "energy_above_hull_meV_per_atom": 40, "band_gap_eV": 5.14, "magnetic_order": "none"}, "notes_on_the_results": {"notes": ["The gap with spin–orbit coupling is HSE06's, less the 0.01 eV that the coupling takes from the gap in r²SCAN on this structure."], "on_the_method": {"known_error": "In our tests on 19 crystals other than halides to which it gave over 6 eV, HSE06 missed the measured gap, mostly an edge of absorption, by 0.65 eV on average, and was usually too narrow."}}, "run_times": {"this_property": ["HSE06 single point with band energies (24 atoms, 16 k-points, bands at 4 k-points): 29 s on 16 vCPUs (Intel Xeon).", "r²SCAN+SOC single point with band energies (24 atoms, 36 k-points, with a search for the band edges over many further k-points): 31 s on 16 vCPUs (Intel Xeon).", "Together these used 16 vCPU-minutes.", "Of these, the runs added for a study of the band edges with spin–orbit coupling (methods run: r²SCAN+SOC) used 8.3 vCPU-minutes.", "A calculation may also rest on runs that weren't added for it."]}}